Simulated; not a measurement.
{"formula": "C12H6F2N2O4Zn", "space_group": "Fdd2", "property": "electric field gradients and quadrupole couplings", "method": {"name": "r²SCAN+rVV10", "program": "dft", "known_error": "In our tests on 74 crystals, 83 quadrupole couplings of various elements lay typically 10% from the measured ones, and within 25% four times in five, though small ones can be far off."}, "notes": ["The gradients are for atoms at rest. Vzz is the tensor's principal value of largest size. A coupling is the size of eQVzz/h, for the isotope's tabulated quadrupole moment Q (Stone, IAEA, INDC(NDS)-0833, 2021). A site's number counts its element's sites in the structure's order.", "Our tests had no ²H, and no ¹⁴N in a molecule. Where water or a CH₃, NH₃ or NH₄ group turns, a measured coupling is an average, and can be far smaller.", "The remaining notes are on the crystal's structure and ground state.", "The gap in r²SCAN+rVV10 is typically 20 to 30% too narrow, by our tests."], "caution": "Some of these results are doubtful; see the notes after them.", "structure": {"cell": {"a": 12.309, "b": 19.876, "c": 9.353}, "sites": [["Zn", "8a", 0, 0, 0.0008], ["C", "16b", 0, 0.1771, 0.5308], ["C", "16b", 0.0215, 0.1091, 0.5507], ["C", "16b", 0.0688, 0.2152, 0.4452], ["C", "16b", 0.0711, 0.3736, 0.6486], ["C", "16b", 0.0945, 0.2899, 0.1017], ["C", "16b", 0.1108, 0.0834, 0.4799], ["O", "16b", 0.1072, 0.0728, 0.9497], ["O", "16b", 0.1223, 0.2319, 0.0653], ["N", "16b", 0.0931, 0.4393, 0.6329], ["H", "16b", -0.0009, 0.3535, 0.5967], ["H", "16b", 0.0297, 0.4219, 0.1188], ["H", "16b", 0.0522, 0.268, 0.4263], ["F", "16b", 0.1162, 0.2676, 0.7408]], "relaxed_in": "r²SCAN+rVV10", "starting_structure": "a measured one from the Crystallography Open Database"}, "values": {"sites": {"Zn": {"Vzz_1e21_V_per_m2": -4.14, "asymmetry": 0.95, "isotope": "67Zn", "quadrupole_coupling_size_MHz": 12.2, "highest_NQR_line_MHz": 3.25}, "C1": {"Vzz_1e21_V_per_m2": 2.64, "asymmetry": 0.22}, "C2": {"Vzz_1e21_V_per_m2": 3.73, "asymmetry": 0.2}, "C3": {"Vzz_1e21_V_per_m2": 3.0, "asymmetry": 0.84}, "C4": {"Vzz_1e21_V_per_m2": -2.74, "asymmetry": 0.98}, "C5": {"Vzz_1e21_V_per_m2": 3.49, "asymmetry": 0.23}, "C6": {"Vzz_1e21_V_per_m2": -4.28, "asymmetry": 0.77}, "O1": {"Vzz_1e21_V_per_m2": -9.64, "asymmetry": 0.98, "isotope": "17O", "quadrupole_coupling_size_MHz": 5.97, "highest_NQR_line_MHz": 1.58}, "O2": {"Vzz_1e21_V_per_m2": -12.1, "asymmetry": 0.43, "isotope": "17O", "quadrupole_coupling_size_MHz": 7.48, "highest_NQR_line_MHz": 2.17}, "N": {"Vzz_1e21_V_per_m2": -6.98, "asymmetry": 0.16, "Vzz_axis": "at 58° to its shortest bond (to C)", "isotope": "14N", "quadrupole_coupling_size_MHz": 3.45, "highest_NQR_line_MHz": 2.73}, "H1": {"Vzz_1e21_V_per_m2": 2.58, "asymmetry": 0.07, "isotope": "2H", "quadrupole_coupling_size_MHz": 0.179, "highest_NQR_line_MHz": 0.137}, "H2": {"Vzz_1e21_V_per_m2": 2.68, "asymmetry": 0.03, "isotope": "2H", "quadrupole_coupling_size_MHz": 0.185, "highest_NQR_line_MHz": 0.14}, "H3": {"Vzz_1e21_V_per_m2": 2.77, "asymmetry": 0.06, "isotope": "2H", "quadrupole_coupling_size_MHz": 0.191, "highest_NQR_line_MHz": 0.146}, "F": {"Vzz_1e21_V_per_m2": 27.8, "asymmetry": 0.18}}}, "ground_state": {"method": "r²SCAN+rVV10", "program": "dft", "energy_above_hull_meV_per_atom": 281, "magnetic_order": "none"}, "notes_on_the_results": {"notes": ["By Löwdin's projections, N's p orbital along the axis of Vzz holds 1.59 electrons, and the two across it 1.19 each on average. These counts move charge from anions to cations, so they compare only between sites with like neighbours, and to about 0.03 electron. In our tests such counts followed large changes of a gradient, but not always those of about 10%.", "Where the asymmetry is near 1, Vzz's sign and axis say little."]}, "run_times": {"this_property": ["r²SCAN+rVV10 single point with electric field gradients (54 atoms, 75 k-points): 30 s on 16 vCPUs (AMD EPYC).", "r²SCAN+rVV10 single point (54 atoms, 75 k-points): 30 s on 16 vCPUs (AMD EPYC).", "Together these used 16 vCPU-minutes."]}}